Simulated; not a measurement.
{"step": "cyclo[CCH(O)CH2CH2CCHCH2CH2]* → cyclo[CCH(O)CH2CH2CCHCH2CH]* + H*", "face": "Rh(211)", "about": "Part of a network of reactions for the thermal atomic layer deposition of Rh on itself. The slab was cut from the crystal at rev-vdW-DF2's lattice (a = 3.811 Å), and is 8.4 Å thick, with its lowest 50% of atoms held. It has (111) terraces three atoms wide, between (100) steps. In rev-vdW-DF2's tests of this slab with Cl, CO and an adatom, a finer k-mesh than the energies' moved an energy of adsorption by up to 0.02 eV (1.3%), a wider cell (where the site was the same) by 0.006 eV (0.4%), and more held layers by 0.03 eV (1.7%), where the percentages are of those energies' mean size. The clean slab has no moment in rev-vdW-DF2, but r²SCAN+rVV10 has a magnetic state that is 2 meV an atom lower, which isn't used.", "method": "Plane-wave PAW DFT in our DFT code. rev-vdW-DF2 made the structures and vibrations, from starts that learned potentials proposed, and r²SCAN+rVV10, optB88-vdW and RPBE are single points on those structures. optB88-vdW is close kin to rev-vdW-DF2, so their agreement shows little, and RPBE has no dispersion, so it binds large fragments too weakly. A star marks what is adsorbed. Each fragment is alone in its cell on a clean face, where a film that grows is crowded and rough. Energies are electronic, with no zero-point energy unless they say so. The slab is Rh72, with its lowest 36 atoms held, in a cell of 1.07 nm² by 25 Å, with a dipole correction. Its k-mesh is 2×2 shifted for structures and 3×3 for energies, which are extrapolated from a Gaussian smearing of 0.2 eV. Each energy had a search for lower electronic states. rev-vdW-DF2's also tested for a magnet, and the other methods have spin only where it found one. Wavenumbers are with the slab held still, so by the reduced mass the stretch of a bond to one of its atoms is too low, by up to about half where that atom is much the lighter. Reactants and products are each at their lowest found, and apart, from runs that aren't among those timed here. Atoms count as bonded within 1.22 times the sum of their covalent radii plus 0.1 Å, and hollows of different stacking aren't told apart.", "search": "The learned potential PET-MAD began 18 scans and 40 guesses with the bonds half made, and refined the lowest, which it also tried at 24 other places. Another learned potential climbed from 32 copies of the lowest tops. DFT tried 3 of the lowest paths, and a lower one may exist. Moves between sites and conformers are taken to be faster than the step. One calculator jumped between all these structures, which is the likely cause of any warning on its trajectory's energy.", "known_errors": ["Against 15 barriers of small molecules on Ru, Rh, Ir and NiAl, derived from measurements (three are those of functionals that match molecular beams, one of them RPBE), the mean absolute error was 0.41 eV (46% of the mean size) in rev-vdW-DF2, 0.50 (55%) in r²SCAN+rVV10, 0.35 (39%) in optB88-vdW and 0.16 (18%) in RPBE. On average rev-vdW-DF2 put the 7 from the gas 0.56 eV (77%) too low, the 5 splittings on the surface 0.29 eV (31%) too low and the 3 recombinations 0.28 eV (22%) too high. In rev-vdW-DF2, 29 differences between them of over 0.2 eV (0.87 on average) were 58% off, and 86% had the right sign. So rev-vdW-DF2 missed our pass mark (0.2 eV and 25%, with differences under 50% off and 85% right in sign). RPBE met it. Trends between faces are barely tested. No measured case had a halogen, a precursor or a large ligand, or was on Mo or a silicide.", "A random 162 steps were searched again on PET-MAD alone, about three times as hard and from another seed. In rev-vdW-DF2 its top was over 0.1 eV lower (about 14% of a typical barrier) in 24, and that much higher in 11. Only 10 of the lower ones were converged saddles that lead to the products, and those were at most 0.5 eV lower.", "As a test of the program alone, VASP made r²SCAN+rVV10 single points on the same structures for 1099 steps of smaller fragments without spin. Its barriers differed from our DFT code's by a mean 0.004 eV (0.6% of their mean size), and by at most 0.03."], "outcome": "The top is a saddle that was converged on DFT's forces, with a negative curvature along its mode. DFT relaxations from its two sides gave the structures before and after it. Those could stop at 0.05 eV/Å, so either may be a shelf and no true minimum.", "top_above_the_reactants_eV": {"rev-vdW-DF2": 0.23, "r²SCAN+rVV10": 0.25, "optB88-vdW": 0.31, "RPBE": 0.3, "range": "0.08 eV, 29% of their mean size (0.08 eV without RPBE)"}, "reaction_energy_eV": {"rev-vdW-DF2": -0.53, "r²SCAN+rVV10": -0.56, "optB88-vdW": -0.49, "RPBE": -0.47, "range": "0.09 eV, 18% of their mean size (0.07 eV without RPBE)", "signs": "agree"}, "rates": {"about": "By transition-state theory, at kT/h over the highest in free energy of the top and the two sides, with no tunnelling, diffusion or count of equivalent paths. Where two fragments meet, a constant is per site, and is to be multiplied by both coverages. The adsorbate's atoms vibrate harmonically on a rigid slab, with imaginary modes and those under 50 cm⁻¹ raised to that, which understates the entropy of what is loosely bound.", "°C": [200, 300, 400], "forward": {"rev-vdW-DF2_zero_point_change_to_the_top_eV": -0.13, "rev-vdW-DF2_prefactor_over_the_top_at_300_°C_per_s": "9.6e+12", "log10_rate_constant_per_s": {"rev-vdW-DF2": [11.8, 12.1, 12.3], "r²SCAN+rVV10": [11.6, 11.9, 12.1], "optB88-vdW": [11.0, 11.4, 11.7], "RPBE": [11.0, 11.4, 11.7], "range": [0.8, 0.7, 0.6], "range_without_RPBE": [0.8, 0.7, 0.6]}}, "backward": {"rev-vdW-DF2_zero_point_change_to_the_top_eV": 0.0, "rev-vdW-DF2_prefactor_over_the_top_at_300_°C_per_s": "7.6e+12", "log10_rate_constant_per_s": {"rev-vdW-DF2": [4.7, 6.1, 7.2], "r²SCAN+rVV10": [4.2, 5.7, 6.8], "optB88-vdW": [4.3, 5.8, 6.9], "RPBE": [4.6, 6.1, 7.1], "range": [0.5, 0.4, 0.4], "range_without_RPBE": [0.5, 0.4, 0.4]}}}, "in_rev-vdW-DF2": {"apart": {"cyclo[CCH(O)CH2CH2CCHCH2CH2]*": "O to 2 Rh; C to 2 Rh (×2); C to 1 Rh (×2); H to 1 Rh", "H*": "H to 2 Rh", "cyclo[CCH(O)CH2CH2CCHCH2CH]*": "O to 2 Rh; C to 2 Rh (×2); C to 1 Rh (×2)"}, "along_the_path": {"before": {"eV_against_the_top_on_the_structures_mesh": -0.23, "parting_C5–H6_Å": 1.15, "bonded": "O to 2 Rh; C to 2 Rh (×2); C to 1 Rh (×2); H to 1 Rh"}, "top": {"eV_against_the_top_on_the_structures_mesh": 0.0, "parting_C5–H6_Å": 1.52, "bonded": "O to 2 Rh; C to 2 Rh (×2); C to 1 Rh (×2); H to 1 Rh"}, "after": {"eV_against_the_top_on_the_structures_mesh": -0.56, "parting_C5–H6_Å": 2.5, "bonded": "O to 2 Rh; C to 2 Rh (×2); C to 1 Rh (×2); H to 3 Rh"}}, "at_the_top": {"bonds_to_the_slab_Å": {"O1–Rh(s)": [2.06, 2.09], "C4–Rh(s)": [2.06, 2.07], "C5–Rh(s)": [2.19], "H6–Rh(s)": [1.62], "C11–Rh(s)": [2.08], "C13–Rh(s)": [2.07, 2.07]}, "own_bonds_Å": {"O1–C2": 1.44, "C2–C4": 1.55, "C4–C5": 1.51, "C5–C8": 1.53, "C8–C11": 1.53, "C11–C13": 1.48, "C13–C14": 1.53, "C2–C17": 1.53, "C14–C17": 1.54}, "bader_charge_e": -0.8, "bader_charges_e": {"O1": -0.94, "C2": 0.48, "C4": -0.19, "C5": -0.09, "C8": 0.04, "C11": -0.1, "C13": -0.2, "C14": 0.04, "C17": 0.03}, "work_function_eV": {"clean": 5.15, "with_it": 4.35}, "d_band_centre_of_the_bonded_atoms_when_clean_eV": -1.71, "largest_move_of_a_slab_atom_Å": 0.22, "wavenumbers_cm-1": "833i 139 171 183 218 233 262 302 353 360 386 408 437 477 509 530 555 577 608 679 786 809 847 851 893 907 927 943 986 1007 1050 1058 1084 1119 1128 1161 1171 1184 1229 1263 1275 1288 1293 1303 1393 1400 1416 1910 2829 2838 2854 2876 2878 2894 2940 2952 2953", "structure_Å": "O1 0.00 0.00 1.39; C2 0.78 1.16 1.71; H3 0.32 1.54 2.66; C4 0.65 2.30 0.67; C5 0.12 3.56 1.31; H6 -0.77 4.62 0.68; H7 -0.85 3.31 1.80; C8 1.05 4.24 2.31; H9 0.65 5.23 2.57; H10 1.06 3.65 3.25; C11 2.49 4.38 1.79; H12 3.12 4.98 2.48; C13 3.12 3.11 1.36; C14 3.17 1.94 2.34; H15 4.19 1.54 2.38; H16 2.94 2.33 3.35; C17 2.23 0.77 2.01; H18 2.23 0.04 2.84; H19 2.61 0.24 1.11; Rh(s) 0.57 -1.44 0.04; Rh(s) -1.60 0.26 0.07; Rh(s) -0.13 1.99 -1.22; Rh(s) 2.28 2.80 -0.51; Rh(s) 0.20 4.59 -0.62; Rh(s) 2.64 5.45 0.03; Rh(s) 4.68 3.60 0.09"}}, "run_times": ["a search for a fragment's poses with the learned potential PET-MAD (91 atoms): 712 s on 16 vCPUs (AMD EPYC).", "a search for a step's saddles with the learned potential PET-MAD (91 atoms): 413 s on 16 vCPUs (AMD EPYC).", "rev-vdW-DF2 search for a saddle and its ends in our DFT code, with the learned potential PET-MAD choosing the steps (91 atoms): 743 s on 16 vCPUs (AMD EPYC).", "rev-vdW-DF2 relaxation of a slab in our DFT code (72 atoms): 34 s on 16 vCPUs (AMD EPYC).", "rev-vdW-DF2 single point on a slab in our DFT code, with a search for lower electronic states, 3 runs (72 to 91 atoms): 25 to 510 s each on 16 vCPUs (AMD EPYC).", "r²SCAN+rVV10 single point on a slab in our DFT code, with a search for lower electronic states, 2 runs (72 to 91 atoms): 122 to 344 s each on 16 vCPUs (AMD EPYC, Intel Xeon).", "optB88-vdW single point on a slab in our DFT code, with a search for lower electronic states, 2 runs (72 to 91 atoms): 38 to 458 s each on 16 vCPUs (AMD EPYC, Intel Xeon).", "RPBE single point on a slab in our DFT code, with a search for lower electronic states, 2 runs (72 to 91 atoms): 29 to 61 s each on 16 vCPUs (AMD EPYC).", "searches for saddles and their ends with a learned potential, and not DFT (91 atoms): 21 s on one shared H100.", "rev-vdW-DF2 force constants of an adsorbate by finite differences in our DFT code, 4 runs (91 atoms): 612 to 1,466 s each on 16 vCPUs (AMD EPYC, Intel Xeon)."]}